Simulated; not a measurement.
{"formula": "AgAlSeS", "space_group": "Cc", "property": "point defect", "of": {"defect": "Ag vacancy"}, "method": {"name": "DD-RSH-CAM supercell at one k-point, with the atoms held where r²SCAN left them after a search in PBEsol, and corrected for its size", "program": "VASP 6.6.1, with our DFT code for the band gap and the permittivities, and pydefect 0.10.1 for the correction", "known_error": "This sort of defect wasn't checked systematically, but donors' levels deeper than 0.1 eV were 0.4 eV from measured ones on average, and anion vacancies' 0.2 eV."}, "notes": ["Charges from +1 to −1 were calculated, in a supercell of 48 atoms whose images lie 10.7 Å apart. There, at one mean-value k-point, away from Γ, VASP relaxed six defect structures with PBEsol, and then, with r²SCAN, the best at each charge that the defect held. A relaxation stops, often at its first step in the second functional, once it is predicted to gain under 4 meV more in the first or 8 meV in the second, and that gain is counted. One that runs out of steps may have up to 50 meV left. The size correction (after Kumagai and Oba) uses a static permittivity of 7.8 to 8.3 by axis.", "The remaining notes are on the crystal's structure and ground state.", "r²SCAN puts Cu's and Ag's filled d levels too high, so such a compound's gap is typically 0.6 to 1.1 eV too narrow, and can close."], "caution": "Some of these results are doubtful; see the notes after them.", "values": {"stable_charges": null, "transition_levels": null}, "structure": {"cell": {"a": 8.291, "b": 8.303, "c": 6.677, "beta": 127.36}, "sites": [["Ag", "4a", 0, 0.1414, 0], ["Al", "4a", 0.016, 0.3799, 0.5011], ["Se", "4a", 0.1545, 0.1399, 0.747], ["S", "4a", 0.1173, 0.4013, 0.2543]], "relaxed_in": "r²SCAN", "starting_structure": "a calculated one, made by putting other elements into a structure from the Materials Project or the Crystallography Open Database and relaxing it with the learned potential PET-OMat"}, "ground_state": {"method": "r²SCAN", "program": "our DFT code", "energy_above_hull_meV_per_atom": 4, "magnetic_order": "none"}, "notes_on_the_results": {"notes": ["VASP then ran DD-RSH-CAM on three of the defect's structures and on the perfect cell, with the atoms held. Those are the states that were stable in r²SCAN or might become so, and the hybrid hasn't tested any other charge. The valence-band top is the perfect cell's highest level, moved by r²SCAN's step from its k-point to the true top, and the gap of 3.3 eV is DD-RSH-CAM's by our DFT code. DD-RSH-CAM's share of exact exchange falls from 100% at short range to 18% at long range, which is the inverse of the crystal's electronic permittivity, and is half way between at 0.4 Å.", "Its levels in DD-RSH-CAM aren't settled, since at a charge of 0 a carrier has a wide orbital, which in so small a cell gains up to 0.3 eV too much by exchange with itself.", "Counting from the valence-band top, the study from r²SCAN's energies, in HSE06's gap of 2.7 eV, has (0/−1) at 0.43 eV. That puts (0/−1) 2.25 eV below HSE06's conduction-band bottom. That study's energy at a charge of 0 isn't plain r²SCAN's, whose self-interaction tends to spread a carrier. The trapped hole's energy is taken from its orbital, as calculated in the same structure without that carrier.", "These further numbers aren't settled. By DD-RSH-CAM's own states, at 0 and −1, (0/−1) lies 0.47 eV above the valence-band top. The energy of so spread a hole depends on the cell. At its one k-point, the perfect crystal's highest filled level lies 0.09 eV below the valence-band top, and the hole gains up to 0.31 eV by exchange with itself."]}, "run_times": {"this_property": ["Our DFT code, r²SCAN DFPT permittivity and Born charges with their ground state (8 atoms, 80 k-points, further k-points of its own for the field's response): 33 s on 16 vCPUs (AMD EPYC).", "Our DFT code, RPA@r²SCAN dielectric matrix at one q-point with its ground state (8 atoms, 4 k-points, 762 empty bands, 150 eV screening cutoff): 25 s on 16 vCPUs (AMD EPYC).", "Our DFT code, DD-RSH-CAM single point (8 atoms, 60 k-points): 80 s on 16 vCPUs (AMD EPYC).", "Our DFT code, DD-RSH-CAM's screened stand-in single point with band energies (8 atoms, 60 k-points, bands at 3 k-points): 55 s on 16 vCPUs (AMD EPYC).", "Our DFT code, r²SCAN single point (8 atoms, 60 k-points): 10 s on 4 vCPUs (AMD EPYC).", "Our DFT code, HSE06 single point with band energies (8 atoms, 60 k-points, bands at 3 k-points): 54 s on 16 vCPUs (AMD EPYC).", "Our DFT code, r²SCAN single point with band energies (8 atoms, 5×5×5 k-mesh, bands at 4 k-points): 14 s on 4 vCPUs (AMD EPYC).", "Our DFT code, r²SCAN DFPT Γ-point phonons, permittivity and Born charges with their ground state (8 atoms, 80 k-points, further k-points of its own for the field's response): 42 s on 16 vCPUs (AMD EPYC).", "pydefect, finite-size charge corrections, 13 runs: 2 to 3 s each on 4 vCPUs (AMD EPYC), summing to 36 s.", "Its runs, timed or not, include those on the perfect crystal, and the semilocal search for the defect's structures."]}}